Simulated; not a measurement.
{"formula": "Sc3Ni7Al2", "space_group": "R-3m", "property": "orbital make-up of the electronic states", "method": {"name": "r²SCAN, with Löwdin's projections of the states", "program": "our DFT code", "known_error": "In our tests on 61 crystals, our DFT code and VASP agreed within 0.05 eV on a centre and 1 point on a share nine times in ten, but another choice of orbitals often changes a share by 10 to 60% of itself, and typically moves a centre by 0.1 eV, or by 0.3 for an early metal's d and 0.7 for a metal's p."}, "notes": ["Our DFT code projects the states on free atoms' orbitals, made orthogonal by Löwdin's method, and our own script averages over energy, so counts and shares are approximate.", "A shell's centre is the mean energy of the middle 80% of its filled states, over all its element's atoms, and its marks are the means around their 10% and 90% points. Its count includes its share of the bonds, so a formally empty shell has one too.", "Energies are from the Fermi level, and states are counted down to −12 eV, or −17 for Sc 3d and Al 3p. A shell may have gaps between its marks, so its centre is a mean and needn't be a level. Weight in a distant band can pull a mark far out, and the centre too.", "Densities of states are of both spins, and are converged to about 5%, except beside narrow peaks and in dips. Those at the Fermi level are averaged over about 0.1 eV, so beside a steep edge they take in its tail.", "The rest of the states lies in shells that aren't named, such as most elements' outer s, or in no orbital, as between the atoms. Most metals' empty p shells aren't projected on, so their neighbours' counts and shares take in part of that weight.", "The d shell of Sc is wide enough to take in part of the neighbours' states, so its weight in the filled states and at the Fermi level can be too high."], "values": {"filled_shells": {"Sc 3d": {"electrons_per_atom": 1.9, "centre_eV": -2.25, "lower_mark_eV": -4.6, "upper_mark_eV": -0.4}, "Ni 3d": {"electrons_per_atom": 8.9, "centre_eV": -2.15, "lower_mark_eV": -3.6, "upper_mark_eV": -0.8}, "Al 3p": {"electrons_per_atom": 2.5, "centre_eV": -3.82, "lower_mark_eV": -7.0, "upper_mark_eV": -0.8}}, "states_at_the_fermi_level_per_eV_per_atom": 0.73, "mean_states_per_eV_per_atom_in_ranges_from_the_fermi_level": {"−1.5 to 0 eV": 1.27, "−0.3 to 0 eV": 0.63, "0 to 0.3 eV": 0.66, "0 to 1.5 eV": 0.82}, "shares_at_the_fermi_level_percent": {"Ni 3d": 51, "Sc 3d": 21, "Al 3p": 9, "the rest": 19}, "states_at_the_fermi_level_per_eV_per_atom_of_its_element": {"Sc 3d": 0.62, "Ni 3d": 0.65, "Al 3p": 0.4}}, "structure": {"cell": {"a": 4.955, "c": 22.979}, "sites": [["Sc", "3a", 0, 0, 0], ["Sc", "6c", 0, 0, 0.1397], ["Ni", "3b", 0, 0, 0.5], ["Ni", "18h", 0.1657, 0.8343, 0.2494], ["Al", "6c", 0, 0, 0.3337]], "relaxed_in": "r²SCAN", "starting_structure": "a calculated one from the Alexandria database"}, "ground_state": {"method": "r²SCAN", "program": "our DFT code", "energy_above_hull_meV_per_atom": 33, "magnetic_order": "none"}, "notes_on_the_results": {"notes": ["Within 1.5 eV of the Fermi level the density of states, per eV and atom and averaged over about 0.1 eV, is highest (2.41) at −1.30 eV. Within 1.5 eV of the Fermi level it is lowest (0.50) at +1.25 eV."]}, "run_times": {"this_property": ["Our DFT code, r²SCAN single point with density of states (12 atoms, 9×9×9 k-mesh, 16×16×16 k-mesh for the density of states): 38 s on 16 vCPUs (AMD EPYC)."]}}